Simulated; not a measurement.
{"formula": "Li3SrCuN2", "space_group": "I4_1md", "property": "effective masses", "method": {"name": "r²SCAN without spin–orbit coupling or phonons, as the bare bands' conductivity masses, averaged over each edge's carriers at 300 K", "program": "The DFT code and BoltzTraP2 26.3.1"}, "notes": ["A carrier's mass is the harmonic mean over directions.", "The distance to the next band is the least at one k-point, among the states within 0.1 eV of the edge.", "Values are capped at 50 mₑ. A heavier mass is only rough, and the interpolation's noise can make it far too light.", "Coordinates of k are in the reciprocal axes of the conventional cell."], "caution": "Some of these results are doubtful; see the notes after them.", "values": {"electron_mass_mₑ": 0.36, "electron_masses_by_direction_mₑ": {"in the ab plane": 0.24, "along c": 43}, "electron_density_of_states_mass_mₑ": 1.3, "effective_density_of_conduction_states_at_300_K_per_cm3": 3.5e+19, "conduction_bottom_at": "near k = (0.5, 0.5, 0)", "distance_to_the_next_conduction_band_eV": 0.0, "hole_mass_mₑ": 1.7, "hole_masses_by_direction_mₑ": {"in the ab plane": 1.1, "along c": "over 50"}, "hole_density_of_states_mass_mₑ": 4.8, "effective_density_of_valence_states_at_300_K_per_cm3": 2.6e+20, "valence_top_at": "zone-boundary point k = (0.5, 0, 0.5)", "distance_to_the_next_valence_band_eV": 0.07}, "structure": {"cell": {"a": 3.716, "c": 27.363}, "sites": [["Li", "4a", 0, 0, 0], ["Li", "4a", 0, 0, 0.2058], ["Li", "4a", 0, 0, 0.5262], ["Sr", "4a", 0, 0, 0.101], ["Cu", "4a", 0, 0, 0.6746], ["N", "4a", 0, 0, 0.2839], ["N", "4a", 0, 0, 0.9214]], "relaxed_in": "r²SCAN", "starting_structure": "a calculated one, made by putting other elements into a structure from the Materials Project or the Crystallography Open Database and relaxing it with the learned potential PET-OMat"}, "ground_state": {"method": "r²SCAN", "program": "dft", "energy_above_hull_meV_per_atom": 18, "magnetic_order": "none"}, "notes_on_the_results": {"notes": ["Holes, whose edge lies at the zone-boundary point k = (0.5, 0, 0.5): 1.11 mₑ in the ab plane and 71000 along c, with a harmonic mean of 1.66. Their density-of-states mass, with all bands and valleys, is 4.76 mₑ. At the edge's own wavevector, the next band lies 0.21 eV lower. Among the states within 0.1 eV of the edge, that vertical distance falls to about 0.07 eV.", "The gap of these bands, 0.53 eV, is well under HSE06's with spin–orbit coupling, 1.33, so a light band's mass is probably too light.", "The remaining notes are on the crystal's structure and ground state.", "At its size, the gap in r²SCAN is typically 20 to 40% too narrow, by our tests, and can be under half the real one."], "on_the_method": {"known_error": "These bands' gap is far from HSE06's, which our tests don't cover, and a light band's mass can then be off by a factor of two or more."}}, "run_times": {"this_property": ["r²SCAN single point with band energies, 2 runs (14 atoms, 144 k-points): 7 s (bands at 2 k-points) and 18 s (bands at 35 k-points) on 4 vCPUs (AMD EPYC).", "r²SCAN single point with band energies, 5 runs (14 atoms, 144 k-points): from 8 s (bands at 132 k-points) to 37 s (bands at 320 k-points) on 16 vCPUs, summing to 1.7 min.", "BoltzTraP2, band interpolation and Boltzmann transport (14 atoms, 6 bands, 526 irreducible k-points): 13 s on 4 vCPUs (AMD EPYC).", "Together these used 30 vCPU-minutes."]}}